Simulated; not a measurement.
{"formula": "Sc5Pt4In", "space_group": "P4/mmm", "property": "orbital make-up of the electronic states", "method": {"name": "r²SCAN, with Löwdin's projections of the states", "program": "our DFT code", "known_error": "In our tests on 61 crystals, our DFT code and VASP agreed within 0.05 eV on a centre and 1 point on a share nine times in ten, but another choice of orbitals often changes a share by 10 to 60% of itself, and typically moves a centre by 0.1 eV, or by 0.3 for an early metal's d and 0.7 for a metal's p."}, "notes": ["Our DFT code projects the states on free atoms' orbitals, made orthogonal by Löwdin's method, and our own script averages over energy, so counts and shares are approximate.", "A shell's centre is the mean energy of the middle 80% of its filled states, over all its element's atoms, and its marks are the means around their 10% and 90% points. Its count includes its share of the bonds, so a formally empty shell has one too.", "Energies are from the Fermi level, and states are counted down to −12 eV, or −17 for Sc 3d, In 5s and In 5p. A shell may have gaps between its marks, so its centre is a mean and needn't be a level. Weight in a distant band can pull a mark far out, and the centre too.", "Densities of states are of both spins, and are converged to about 5%, except beside narrow peaks and in dips. Those at the Fermi level are averaged over about 0.1 eV, so beside a steep edge they take in its tail.", "The rest of the states lies in shells that aren't named, such as most elements' outer s, or in no orbital, as between the atoms. Most metals' empty p shells aren't projected on, so their neighbours' counts and shares take in part of that weight.", "The d shell of Sc is wide enough to take in part of the neighbours' states, so its weight in the filled states and at the Fermi level can be too high.", "These states are calculated without spin–orbit coupling, which would split In 5p and Pt 5d."], "values": {"filled_shells": {"Sc 3d": {"electrons_per_atom": 1.8, "centre_eV": -2.85, "lower_mark_eV": -5.2, "upper_mark_eV": -0.4}, "Pt 5d": {"electrons_per_atom": 9.0, "centre_eV": -3.84, "lower_mark_eV": -5.0, "upper_mark_eV": -2.3}, "In 5s": {"electrons_per_atom": 1.2, "centre_eV": -5.94, "lower_mark_eV": -8.1, "upper_mark_eV": -2.7}, "In 5p": {"electrons_per_atom": 2.5, "centre_eV": -2.59, "lower_mark_eV": -6.3, "upper_mark_eV": -0.6}}, "states_at_the_fermi_level_per_eV_per_atom": 0.55, "mean_states_per_eV_per_atom_in_ranges_from_the_fermi_level": {"−1.5 to 0 eV": 0.46, "−0.3 to 0 eV": 0.54, "0 to 0.3 eV": 0.63, "0 to 1.5 eV": 1.09}, "shares_at_the_fermi_level_percent": {"Sc 3d": 53, "Pt 5d": 17, "In 5p": 6, "In 5s": 1, "the rest": 24}, "states_at_the_fermi_level_per_eV_per_atom_of_its_element": {"Sc 3d": 0.58, "Pt 5d": 0.24, "In 5s": 0.029, "In 5p": 0.32}}, "structure": {"cell": {"a": 3.285, "c": 17.345}, "sites": [["Sc", "1a", 0, 0, 0], ["Sc", "2g", 0, 0, 0.1893], ["Sc", "2g", 0, 0, 0.3771], ["Pt", "2h", 0.5, 0.5, 0.0944], ["Pt", "2h", 0.5, 0.5, 0.2855], ["In", "1d", 0.5, 0.5, 0.5]], "relaxed_in": "r²SCAN", "starting_structure": "a calculated one from the Alexandria database"}, "ground_state": {"method": "r²SCAN", "program": "our DFT code", "energy_above_hull_meV_per_atom": 29, "magnetic_order": "none"}, "notes_on_the_results": {"notes": ["Within 1.5 eV of the Fermi level the density of states, per eV and atom and averaged over about 0.1 eV, is highest (1.95) at +1.45 eV. Within 1.5 eV of the Fermi level it is lowest (0.39) at the lower end of that range."]}, "run_times": {"this_property": ["Our DFT code, r²SCAN single point with density of states (10 atoms, 363 k-points, 1,600-point k-mesh for the density of states): 28 s on 16 vCPUs (Intel Xeon)."]}}